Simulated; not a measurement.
{"formula": "ZrCoSb", "space_group": "F-43m", "property": "the elastic constants, and the bulk, shear and Young's moduli", "method": {"name": "small strains, starting from the crystal as relaxed in vdW-DF3-opt2", "program": "VASP 6.6.1", "run_in": "vdW-DF3-opt2", "as_run": ["VASP strained the relaxed crystal, in vdW-DF3-opt2."], "in_general": "The cell is strained slightly along each independent direction, its atoms are relaxed, and the elastic constants are read from the stresses, in the ground state's own method and magnetic order. The moduli are Hill's means for a dense polycrystal at 0 K. They say how a perfect crystal gives at first, and nothing of when it yields or breaks. Our DFT code, VASP or ABINIT gives the forces and stresses, and our own scripts fit the constants to them. Outside our DFT code they also relax the atoms, and they correct VASP's stress for its cutoff."}, "notes": ["VASP strained the relaxed crystal, in vdW-DF3-opt2."], "structure": {"cell": {"a": 6.059}, "sites": [["Zr", "4a", 0, 0, 0], ["Co", "4c", 0.25, 0.25, 0.25], ["Sb", "4b", 0.5, 0.5, 0.5]], "relaxed_in": "vdW-DF3-opt2", "starting_structure": "a calculated one from the Open Quantum Materials Database"}, "values": {"bulk_modulus_in_GPa": 142, "shear_modulus_in_GPa": 80, "Young's_modulus_in_GPa": 203}, "notes_on_the_results": {"notes": ["Elastic constants in GPa (atoms relaxed under strains of about 1%): C₁₁ = 278, C₁₂ = 74.2, C₄₄ = 68.3.", "A polycrystal, by Hill's mean: bulk modulus 142 GPa, shear modulus 80.3 GPa, Young's modulus 203 GPa, Poisson's ratio 0.26."]}, "run_times": {"this_calculation": ["The learned potential PET-OMat, finite-difference Hessian to precondition DFT's relaxation, 2 runs (3 atoms): 7 to 8 s each on 4 vCPUs (Intel Xeon).", "VASP, vdW-DF3-opt2 relaxation in a fixed cell for the elastic constants, 2 runs (3 atoms, 7×7×7 k-mesh, 3 steps): 85 to 86 s each on 16 vCPUs (AMD EPYC).", "Together these used 47 vCPU-minutes."]}}